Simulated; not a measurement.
{"formula": "Ca4Cu3Zn2P5", "space_group": "P6_3/mmc", "property": "orbital make-up of the electronic states", "method": {"name": "r²SCAN, with Löwdin's projections of the states", "program": "our DFT code", "known_error": "In our tests on 61 crystals, our DFT code and VASP agreed within 0.05 eV on a centre and 1 point on a share nine times in ten, but another choice of orbitals often changes a share by 10 to 60% of itself, and typically moves a centre by 0.1 eV, or by 0.3 for an early metal's d and 0.7 for a metal's p."}, "notes": ["Our DFT code projects the states on free atoms' orbitals, made orthogonal by Löwdin's method, and our own script averages over energy, so counts and shares are approximate.", "A shell's centre is the mean energy of the middle 80% of its filled states, over all its element's atoms, and its marks are the means around their 10% and 90% points. Its count includes its share of the bonds, so a formally empty shell has one too.", "In our tests against measurement (in arXiv:1505.05245 and arXiv:2007.11150), r²SCAN put the d states of Zn and Cd 1.6 to 3.2 eV too high.", "Energies are from the valence-band top, and states are counted down to −12 eV, or −17 for Zn 3d and P 3p. A shell may have gaps between its marks, so its centre is a mean and needn't be a level. Weight in a distant band can pull a mark far out, and the centre too.", "The shares of the highest filled and the lowest empty state are means over any states that are degenerate with them. Those within 0.3 eV can differ, since a flatter band nearby can outweigh that state.", "The rest of the states lies in shells that aren't named, such as most elements' outer s, or in no orbital, as between the atoms. Most metals' empty p shells aren't projected on, so their neighbours' counts and shares take in part of that weight.", "The empty d shell of Ca is projected on for the shares, and not for the counts.", "The d shell of Ca is wide enough to take in part of the neighbours' states, so its weight in the filled states can be too high."], "caution": "The crystal's structure or ground state is in some doubt; see the notes after the results.", "structure": {"cell": {"a": 4.013, "c": 37.248}, "sites": [["Ca", "4e", 0, 0, 0.0914], ["Ca", "4e", 0, 0, 0.1971], ["Cu", "2c", "1/3", "2/3", 0.25], ["Cu", "4f", "1/3", "2/3", 0.6438], ["Zn", "4f", "1/3", "2/3", 0.0244], ["P", "2d", "1/3", "2/3", 0.75], ["P", "4f", "1/3", "2/3", 0.1442], ["P", "4f", "1/3", "2/3", 0.5432]], "relaxed_in": "r²SCAN", "starting_structure": "a measured one from the Crystallography Open Database"}, "values": {"filled_shells": {"Cu 3d": {"electrons_per_atom": 9.8, "centre_eV": -3.8, "lower_mark_eV": -4.9, "upper_mark_eV": -2.5}, "Zn 3d": {"electrons_per_atom": 10.0, "centre_eV": -8.33, "lower_mark_eV": -8.6, "upper_mark_eV": -7.9}, "P 3p": {"electrons_per_atom": 4.8, "centre_eV": -3.74, "lower_mark_eV": -6.1, "upper_mark_eV": -1.8}}, "shares_within_0.3_eV_of_the_valence_band_top_percent": {"P 3p": 60, "Cu 3d": 25, "Ca 3d": 8, "the rest": 7}, "shares_within_0.3_eV_of_the_conduction_band_bottom_percent": {"Ca 3d": 62, "P 3p": 4, "Cu 3d": 1, "the rest": 32}, "shares_of_the_highest_filled_state_percent": {"P 3p": 65, "Cu 3d": 25, "Ca 3d": 4, "the rest": 6}, "shares_of_the_lowest_empty_state_percent": {"Ca 3d": 63, "P 3p": 3, "the rest": 33}}, "ground_state": {"method": "r²SCAN", "program": "our DFT code", "energy_above_hull_meV_per_atom": 0, "magnetic_order": "none"}, "notes_on_the_results": {"notes": ["The remaining notes are on the crystal's structure and ground state.", "In r²SCAN, a gap as narrow as this crystal's is often half the real one, or less."]}, "run_times": {"this_property": ["Our DFT code, r²SCAN single point with density of states, 2 runs (28 atoms, 243 k-points, 768-point k-mesh for the density of states): 52 to 55 s each on 16 vCPUs (AMD EPYC).", "Of these, the runs added for the analysis of the shells (methods run: r²SCAN) used 14 vCPU-minutes.", "Of these, the runs added for the analysis of the band edges (methods run: r²SCAN) used 15 vCPU-minutes.", "A calculation may also rest on runs that weren't added for it."]}}